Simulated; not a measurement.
{"film": "amorphous In–Nb oxide (In:Nb = 5:1)", "defect": "one H in an oxygen vacancy", "series": "Single H atoms in oxygen vacancies in amorphous In–Nb oxide (In:Nb = 5:1), from site to site", "method": "Plane-wave PAW DFT in our DFT code, at the one k-point (¼, ¼, ¼) and at the film's own fixed lattice. r²SCAN found the structures, with the middle of a smooth cutoff at 330 eV in the searches and then at 540 eV. HSE06, DD-PBE0 and HISS are single points at those structures, at 510 eV. DD-PBE0 has 1/ε∞ = 0.242 of exact exchange, by the film's calculated ε∞, and HISS is a double range-separated hybrid. An even number of electrons was relaxed without spin, and then tested for a lower magnetic state in r²SCAN, but in the hybrids' single points only at saddles with a narrow gap, and where Nb has about a fifth or more of r²SCAN's highest filled level. \"HSE06, relaxed\" is no single point, but has each structure converged again in HSE06. At each charge DFT relaxed starting structures about the site, and for a full shell that stayed there a learned potential proposed more. The lowest form at the site was taken, which needn't be the lowest in the cell. Where hops were searched, it then settled, step by step, into any lower minimum that it reaches with its electrons kept, either over less than 0.2 eV or, if that minimum is no hop away, by a way no higher than its lowest hop. Values are for the settled form unless they say otherwise. No search was made for single electrons on one or two Nb ions, which r²SCAN may not hold. Only forms with the H on metal were searched, and a hydroxyl beside trapped electrons may lie lower, as one did by 1.1 eV in r²SCAN in a cell of amorphous SnO₂. Further electrons count as the defect's if a metal within 4.2 Å of the H has a good share of them, so their trap may be a new bond beside it. Some starts at −1 moved metals, an O or the H by 1 to 3 Å to make room for one, and how fast such a form arises is unknown. The learned potential followed up only the first round of those starts, and only where that gave a new or lower form. A formation energy has the Fermi level at the conduction edge, counts O from ½O₂ and H from ½H₂ at rest, and has Kumagai and Oba's correction for a charge's images. A level (q/q′) is the Fermi level at which those charges tie. Levels are counted from the same method's conduction edge in the perfect cell, with its atoms at rest, so a negative one is in the gap and a positive one in the band. That edge is at Γ, from a 2×2×2 mesh. Electrons that spread over more than a quarter of the atoms are the band's, and give no value. Atoms' shares and charges, lengths and harmonic wavenumbers are r²SCAN's. A free energy adds the ideal gas and three modes for each atom that comes or goes, and no other change in the film's vibrations or edges. To see whether the glass itself had relaxed, each full shell's form was undone, with any missing O put back in the best of up to 25 holes. A form one hop away wasn't, and may include such a gain. It's the end of one of the lowest few hops, and others may end lower. A metal counts as bonded to O and to H within 2.65 and 2.45 Å for In and 2.65 and 2.35 Å for Nb. A bond to O is broken or made if it passes that by 0.15 Å on both sides. Coordinates are in Å from the O, the vacant site, the H or the middle of two H.", "film's_making": "The film is modelled by 6 cubic and periodic cells of 160 atoms, with no surface and no hydrogen of their own. They're fully oxidised (In at +3, Nb at +5), so no cation dopes them, and they have no carriers. A learned potential cooled each from a melt, at 30 K/ps from 1,900 to 700 K, at no pressure. Its cations began mixed at random, and cells so small can't show whether they would separate. r²SCAN relaxed the cells to zero pressure, though a cube keeps a shear stress, mostly of 1 to 2 GPa, and aged them: it put a vacancy (neutral, and +2) or a proton at each O, or a hydride beside each metal atom, relaxed, undid that and relaxed again, and kept forms that were over 0.04 eV lower with no O–O or metal–metal bond. A wider search can still find lower ones. A sputtered or ALD film isn't made so, and its structure may differ.", "known_errors": "A random sample of defects was repeated, across some tens of amorphous oxides of In or Sn with various other cations. At the same structures, 34 r²SCAN levels differed in VASP by 0.03 eV, and 70 formation energies by 0.05 (root mean squares; 2 and 4% of the gap). From each method's conduction edge, 136 levels lay on average 0.53 eV higher in r²SCAN than in the RPA with G₀W₀'s edge, and 0.38 higher in HSE06 (20 and 14% of G₀W₀'s gap). DD-PBE0's and HISS's differed from the RPA's by 2 and 4% of it (root mean squares), though their gaps are 19 and 23% wider. None of those was a one-electron level, or that of a hydroxyl's own search. The following tests are of the same methods in amorphous In–Ga–Zn oxides, and not in this film. At 34 sites r²SCAN's search was repeated with twice the effort and another seed. Of their 60 forms, 49 kept their energy within 0.05 eV. Seven came out lower, by up to 0.4 eV (about 30% of r²SCAN's gap), and four higher, by up to 0.75. Forms in five compositions were relaxed again in cells eight times as large, in r²SCAN at the lower cutoff and with no new search. Some bare vacancies then gave their electrons to the band, and fell by 0.4 to 1.5 eV (30% of r²SCAN's gap or more), so the small cell can hold forms that a film wouldn't. They were all three neutral ones whose filled level lay within 0.3 eV of the conduction edge, three of 13 from there to 0.7, and seven of nine at +1 within 0.6, but none of 13 deeper forms. With electrons kept at the defect, 39 levels moved by 0.05 eV (root mean square; 4% of that gap), and 81 formation energies by 0.06, but 20 others, in which more than five atoms move over 0.5 Å, by 0.18 (15%). Those tests were made before starts that rearrange the film were added at −1. With about twice the starts, that form's energy then stayed within 0.05 eV at 11 of 16 sites, fell at two, by up to 0.7 eV (about half of r²SCAN's gap), and rose at three, by up to 0.5. In cells eight times as large, 20 forms with two electrons trapped beside one H were relaxed again too. Five of the nine whose filled level lay over r²SCAN's conduction edge or within 0.3 eV of it gave them to the band, but none of 11 deeper ones. With their electrons kept, their levels moved by 0.05 eV (root mean square; 3% of r²SCAN's gap).", "lab_check": "Nothing that this method gives for defects in this film has been checked against measurements. Against six measured amorphous oxides with Sn or Mg, HSE06's gaps were on average 31% too narrow, and HISS's and DD-PBE0's 12 and 15% off (root mean squares). What follows is of the same method in oxides of In, Ga and Zn alone. We found no measured thermodynamic level or formation energy of this defect in an amorphous film, so those and their trends with composition are unchecked. In crystalline ZnO, r²SCAN makes H on an O site a shallow donor, as is observed. Five of hydrogen's harmonic wavenumbers in crystalline ZnO and In₂O₃ were 5.3% from measured ones in r²SCAN (root mean square, with the stretches' anharmonicity taken out), which just misses our bar of 5%. This defect's two were 8% low and 5% high. HSE06's gap of amorphous InGaZnO₄ is 21% under measured ones, and DD-PBE0's and HISS's are 8 to 9% over.", "cell": {"atoms": "In50 Nb10 O100", "side_Å": 12.84, "film's_density_g/cm³": 6.45}, "site": "cell 2, site 123 (In2Nb), an O that was chosen at random, apart from its cell's others", "that_O_in_the_perfect_film": {"its_metals_(and_how_many_O_each_has)": "Nb at 1.92 Å (6 O), In at 2.19 Å (6 O), In at 2.27 Å (6 O)", "Bader_charge_e": -1.22, "electron's_potential_energy_over_the_mean_at_O_eV": -0.44, "atoms_within_3.5_Å_xyz": "O 0.00 0.00 0.00; Nb 1.88 0.14 0.31; In -1.69 1.39 -0.19; In -1.08 -1.99 0.03; O 2.04 -1.57 1.22; O 1.91 1.33 1.65; O -2.68 -0.81 -0.79; O -0.53 -1.97 -2.13; O -1.52 1.24 -2.28; O 2.39 -1.33 -1.37; O 2.54 1.53 -0.99; O -0.59 -2.29 2.08; O -0.03 0.28 3.19; O -0.59 3.33 -0.03; O -1.79 2.15 2.00"}, "cell's_gap_eV": {"r²SCAN": 1.8, "HSE06": 2.79, "DD-PBE0": 3.42, "HISS": 3.69, "HSE06, relaxed": 2.84}, "calculated_static_permittivity_in_the_correction": 19.2, "charges": [{"charge": "+1", "starting_structures": "24", "hydrogen_is": "H on metal", "hydrogen": [{"nearest_O_Å": 2.87, "its_metals": "In at 1.80 Å (4 O)", "Bader_charge_e": -0.43}], "from_the_chosen_site_Å": 0.42, "film's_change": {"furthest_move": "O by 1.41 Å", "move_over_0.5_Å": "6 O, 3 In and 1 Nb", "bonds_broken": "3 In–O and 1 Nb–O", "bonds_made": "5 In–O"}, "atoms_within_3.5_Å_xyz": "H 0.00 0.00 0.00; In -1.48 0.99 -0.30; Nb 2.64 -0.31 0.27; O 2.24 0.84 1.59; O 1.95 -1.94 0.98; O -1.41 0.89 -2.40; O 0.16 -0.16 3.05; O -1.63 1.81 1.90; O -2.57 -1.39 -1.01; O -0.48 3.05 -0.16; In -1.26 -2.89 -0.23; O -0.32 -2.31 -2.16; O -0.71 -2.69 1.78; O 3.00 1.13 -1.08; O 2.62 -1.64 -1.48", "H's_wavenumbers_cm⁻¹": [1425, 641, 501], "formation_energy_eV": {"r²SCAN": 3.45, "HSE06": 3.32, "DD-PBE0": 3.62, "HISS": 3.77, "HSE06, relaxed": 3.32}, "of_which_the_images'_correction_in_r²SCAN_eV": 0.04, "to_add_for_a_free_energy_eV": {"note": "Those two gases can't be in equilibrium together. In H₂, water sets a far lower potential for O, which wasn't calculated."}}, {"charge": "0", "starting_structures": "10, of which 9 gave electrons to the conduction band and 1 trapped their charge elsewhere in the film", "no_form": "r²SCAN found none here, and the hybrids weren't tried."}, {"charge": "−1", "starting_structures": "59, of which 27 gave electrons to the conduction band and 5 trapped their charge elsewhere in the film", "hydrogen_is": "H on metal", "hydrogen": [{"nearest_O_Å": 2.443, "its_metals": "Nb at 1.78 Å (5 O)", "Bader_charge_e": -0.44}], "trapped_electrons": {"of_the_highest_filled_level": "In with 4 O has 19% (and gains 0.59 e), In with 4 O has 18% (and gains 0.57 e)", "closest_of_those_metals": "In–In at 2.90 Å, against 3.44 in the perfect film"}, "from_the_chosen_site_Å": 1.05, "film's_change": {"furthest_move": "O by 1.28 Å", "move_over_0.5_Å": "1 O, 1 In and 1 Nb", "bonds_broken": "1 In–O and 1 Nb–O", "bonds_made": "2 In–O"}, "atoms_within_3.5_Å_xyz": "H 0.00 0.00 0.00; Nb 1.51 -0.15 0.94; O 2.01 1.31 -0.45; O 1.67 -1.59 -0.86; O 1.01 1.08 2.16; O 1.03 -1.82 1.73; In -2.50 1.05 0.48; O 0.48 -0.10 -2.80; O -1.29 -2.03 -1.56; In -2.13 -1.82 0.63; Nb 0.39 -1.95 -2.27; O -2.53 0.85 -1.68; O -1.54 3.07 0.51", "H's_wavenumbers_cm⁻¹": [1728, 790, 666], "trapped_electrons'_Kohn–Sham_level_eV": {"r²SCAN": -0.65, "HSE06": -1.19, "DD-PBE0": -1.81, "HISS": -1.69}, "formation_energy_eV": {"r²SCAN": 4.74, "HSE06": 4.21, "DD-PBE0": 3.93, "HISS": 4.14}, "of_which_the_images'_correction_in_r²SCAN_eV": 0.07, "to_add_for_a_free_energy_eV": {"for its H, against 0.05 bar of H₂": {"100 °C": 0.31}, "note": "Those two gases can't be in equilibrium together. In H₂, water sets a far lower potential for O, which wasn't calculated."}}], "level_(+1/−1)_from_the_conduction_edge_eV": {"r²SCAN": 0.64, "HSE06": 0.44, "DD-PBE0": 0.15, "HISS": 0.19}, "stable_charge_at_the_conduction_edge,_before_any_hop": {"r²SCAN": "+1", "HSE06": "+1", "DD-PBE0": "+1", "HISS": "+1"}, "those_methods_agree_on_it": true, "formation_energy_of_this_site's_vacancy_with_no_H,_before_any_settling_elsewhere,_by_charge_eV": {"+2": {"r²SCAN": 3.66, "HSE06": 3.72, "DD-PBE0": 4.32, "HISS": 4.69, "HSE06, relaxed": 3.78}, "0": {"r²SCAN": 4.24, "HSE06": 3.87, "DD-PBE0": 3.89, "HISS": 4.22}}, "energy_of_filling_it_from_H₂,_for_each_H,_with_electrons_at_the_conduction_edge_eV": {"from charge 0 to +1": {"r²SCAN": -0.79, "HSE06": -0.55, "DD-PBE0": -0.26, "HISS": -0.45}, "from charge +2 to +1": {"r²SCAN": -0.21, "HSE06": -0.4, "DD-PBE0": -0.69, "HISS": -0.92, "HSE06, relaxed": -0.46}}, "notes": ["At charge −1, relaxing in HSE06 led to another structure, with a move of 0.5 Å, so that has no value."], "note_on_the_runs": "A run of rough relaxations has up to four, with the time of all and the steps of the longest.", "run_times": ["rough r²SCAN relaxations of a search, in our DFT code, 49 runs (160 atoms): 91 to 3,126 s each on 4 vCPUs (AMD EPYC, Intel Xeon).", "relaxations with a learned potential, and not DFT, 2 runs (160 atoms): 7 s each on one shared H100.", "r²SCAN relaxation and single point, in our DFT code, 4 runs (160 atoms): 187 to 496 s each on 8 vCPUs (AMD EPYC, Intel Xeon).", "single points in HSE06, DD-PBE0, HISS, with the search for lower states, in our DFT code, 2 runs (160 atoms): 45 to 49 s each on one H100.", "HSE06 relaxation and single point, in our DFT code, 2 runs (160 atoms): 25 to 28 s each on one H100.", "r²SCAN force constants by finite differences, in our DFT code, 3 runs (160 atoms): 155 to 666 s each on 8 vCPUs (AMD EPYC, Intel Xeon).", "the molecule O₂ in each method, in our DFT code (2 atoms): 290 s on 8 vCPUs (AMD EPYC).", "the molecule H₂ in each method, in our DFT code (2 atoms): 97 s on 8 vCPUs (AMD EPYC).", "single points in HSE06, DD-PBE0, HISS, with the search for lower states, in our DFT code (160 atoms): 999 s on 16 vCPUs (Intel Xeon).", "HSE06 relaxation and single point, in our DFT code (160 atoms): 510 s on 16 vCPUs (AMD EPYC).", "single points in r²SCAN, HSE06, DD-PBE0, HISS, with the search for lower states, in our DFT code (160 atoms): 2,456 s on 32 vCPUs (AMD EPYC).", "single points in HSE06, with the search for lower states, in our DFT code (160 atoms): 43 s on one H100."]}